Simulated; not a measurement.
{"step": "AlH3(N(CH3)3)* → AlH3* + N(CH3)3*", "covered_by": "O*, 18 in the cell, or 16.7 a nm²", "face": "RuAl(100)", "about": "Part of a network of reactions for the thermal atomic layer deposition of RuAl on itself. The slab was cut from the crystal at rev-vdW-DF2's lattice (a = 2.993 Å), and is 8.8 Å thick, with its lowest 57% of atoms held and Al outermost. In rev-vdW-DF2 it had the lowest surface energy of 8 endings of 5 low-index faces that aren't polar, each in its smallest cell, at chemical potentials midway between those of the film's equilibria with its two neighbouring solids. In rev-vdW-DF2's tests of this slab with Cl, CO and an adatom, a finer k-mesh than the energies' moved an energy of adsorption by up to 0.02 eV (0.9%), a wider cell (where the site was the same) by 0.02 eV (0.9%), and more held layers by 0.02 eV (1.2%), where the percentages are of those energies' mean size.", "method": "Plane-wave PAW DFT in our DFT code. rev-vdW-DF2 made the structures and vibrations, from starts that learned potentials proposed, and r²SCAN+rVV10, optB88-vdW and RPBE are single points on those structures. optB88-vdW is close kin to rev-vdW-DF2, so their agreement shows little. RPBE has no dispersion, so it binds large fragments too weakly, to the slab and to each other. A star marks what is adsorbed. Energies are electronic, with no zero-point energy unless they say so. PET-MAD ran with D3 dispersion. The slab is Al48Ru36, with its lowest 48 atoms held, in a cell of 1.07 nm² by 30 Å, with a dipole correction. Its k-mesh is 2×2 shifted for structures and 3×3 for energies, which are extrapolated from a Gaussian smearing of 0.2 eV. Each energy had a search for lower electronic states. rev-vdW-DF2's also tested for a magnet, and the other methods have spin only where it found one. In a bond or a structure the slab's atoms are marked (s) and the layer's (l), and z is from the slab's highest atom under the layer alone. Atoms count as bonded within 1.22 times the sum of their covalent radii plus 0.1 Å, and hollows of different stacking aren't told apart. Wavenumbers are with the slab held still, so by the reduced mass the stretch of a bond to one of its atoms is too low, by up to about half where that atom is much the lighter. The layer is held still too, so the stretch of a heavy atom's bond to one of its light atoms can be several times too low. The layer's copies are spectators, and whatever the equation names is added to them. Every structure has that same count, which stay whole on the slab but are arranged anew, and its energy is taken against the layer alone, as its own search arranged it, which needn't be the lowest way. What is added can squeeze the spectators into the rest of a small cell, which can cost more than on a wide face at this coverage. Only a metal atom that is added, bare or in a complex, may bond to spectators, and not if one of its ligands is their like. Any other bond to one counts as another species, and so as another step. Whether such a layer would form, or last at a process's temperature, isn't tested here. Each reactant and product is at its lowest found, in a cell of its own with the whole layer. But AlH3(N(CH3)3)* was sought by landing the free molecule, so a lower form may lie behind a barrier. A path may pass through such a form, and the values still count from the given one.", "the_layer_alone_in_rev-vdW-DF2": {"copies_by_their_bonds": {"O to 2 Al and 2 Ru": 6, "O to 2 Al": 6, "O to 3 Al and 1 Ru": 6}, "copies_under_a_slab_atom": 6, "it_rebuilds_the_face": "It moves atoms of the slab by up to about 1.1 Å."}, "search": "The learned potential PET-MAD began 18 scans and 40 guesses with the bonds half made, tried tops in 96 further arrangements of the spectators, and refined the lowest.", "known_errors": ["Against 15 barriers of small molecules on Ru, Rh, Ir and NiAl, derived from measurements (three are those of functionals that match molecular beams, one of them RPBE), the mean absolute error was 0.41 eV (46% of the mean size) in rev-vdW-DF2, 0.50 (55%) in r²SCAN+rVV10, 0.35 (39%) in optB88-vdW and 0.16 (18%) in RPBE. On average rev-vdW-DF2 put the 7 from the gas 0.56 eV (77%) too low, the 5 splittings on the surface 0.29 eV (31%) too low and the 3 recombinations 0.28 eV (22%) too high. In rev-vdW-DF2, 29 differences between them of over 0.2 eV (0.87 on average) were 58% off, and 86% had the right sign. So rev-vdW-DF2 missed our pass mark (0.2 eV and 25%, with differences under 50% off and 85% right in sign). RPBE met it. Trends between faces are barely tested. No measured case had a halogen, a precursor or a large ligand, or was on Mo or a silicide.", "In all 26 whole reactions that were checked against tabulated enthalpies (of metal halides, carbonyls and RuO₄), all four methods put the way from the gaseous precursor to the film too far uphill, by a mean 1.6 to 1.9 eV a molecule (47% to 57% of the mean size). Their spread doesn't show this error, and how it's shared among the steps is unknown.", "That check is of clean faces. Among spectators only two values were checked, water's binding among O on Ru and CO's barrier to burning among O on Rh (with 0.44 of a layer, against the measured 0.5), and the mean absolute error was 0.18 eV (20% of the mean size) in rev-vdW-DF2, 0.33 (37%) in r²SCAN+rVV10, 0.18 (21%) in optB88-vdW and 0.27 (30%) in RPBE. These are too few for a pass.", "A lower arrangement may exist. A fragment that is no step's reactant has seldom had such a start.", "Of 161 random states and tops on covered faces, a search twice as long from another seed found one lower by over 0.1 eV for 29 (18%), by 1.12 eV at most, and only a higher one for 25. It found one for 1 of the 2 that had none.", "In 14 random cases with no spin in the narrower cells, VASP's r²SCAN+rVV10 gave the saddles' heights over their two ends within 0.008 eV of this program's on average (1.0% of their mean size), and 0.04 eV at worst."], "outcome": "Its barrier is unknown, which doesn't show that the step is slow. At the top that was found, a spectator had reacted or been pushed off, or an atom of the slab had left its site. That may mean that the layer leaves it no room or reacts with it, or only that the search failed.", "notes": ["AlH3(N(CH3)3)* is bound differently on the clean face (Al to 4 Al and 1 Ru; H to 1 Al (×3)), so the two faces' values are of unlike states."], "doubts": ["Some of these results are doubtful; see the notes after them."], "notes_on_the_results": {"doubts": ["AlH3(N(CH3)3)*, with the layer, moves an atom of the slab by about 1.44 Å, so it doesn't simply lie on the face as that was cut.", "In rev-vdW-DF2 1 of 2 starts of AlH3(N(CH3)3)* didn't stay as they were. The lowest of those moved an atom of the surface by 2.5 Å, 3.90 eV below the given state, which may be short-lived.", "On PET-MAD 18 of 56 starts of AlH3(N(CH3)3)* broke up, so it may split where it reaches the slab, as most of those starts put it in a ready hole in the layer. Its state is only the lowest that stayed whole."]}, "run_times": ["a search for a fragment's layers with the learned potential PET-MAD (109 atoms): 3,048 s on 16 vCPUs (AMD EPYC).", "anneals by molecular dynamics, and relaxations with a learned potential, and not DFT (102 atoms): 70 s on one shared H100.", "relaxations with a learned potential, and not DFT (102 atoms): 1 s on one shared H100.", "rev-vdW-DF2 relaxation of a slab in our DFT code (102 atoms): 47 s on 16 vCPUs (AMD EPYC).", "rev-vdW-DF2 single point on a slab in our DFT code, with a search for lower electronic states, 4 runs (102 to 119 atoms): 36 to 882 s each on 16 vCPUs (AMD EPYC, Intel Xeon).", "a search for a fragment's poses with the learned potential PET-MAD (101 atoms): 1,274 s on 16 vCPUs (AMD EPYC).", "a search for a step's saddles with the learned potential PET-MAD, 2 runs (101 to 119 atoms): 1,861 to 5,210 s each on 16 vCPUs (AMD EPYC, Intel Xeon).", "a search for a fragment's poses among spectators with the learned potential PET-MAD (119 atoms): 1,442 s on 16 vCPUs (AMD EPYC).", "rev-vdW-DF2 search for a saddle and its ends in our DFT code, with the learned potential PET-MAD choosing the steps (119 atoms): 1,187 s on 16 vCPUs (Intel Xeon).", "r²SCAN+rVV10 single point on a slab in our DFT code, with a search for lower electronic states, 2 runs (102 to 119 atoms): 134 to 321 s each on 16 vCPUs (AMD EPYC, Intel Xeon).", "optB88-vdW single point on a slab in our DFT code, with a search for lower electronic states, 2 runs (102 to 119 atoms): 43 to 136 s each on 16 vCPUs (AMD EPYC, Intel Xeon).", "RPBE single point on a slab in our DFT code, with a search for lower electronic states, 2 runs (102 to 119 atoms): 39 to 57 s each on 16 vCPUs (AMD EPYC).", "rev-vdW-DF2 relaxation of a held top in our DFT code, with the learned potential PET-MAD choosing the steps (119 atoms): 402 s on 16 vCPUs (Intel Xeon).", "rev-vdW-DF2 force constants of an adsorbate by finite differences in our DFT code, 3 runs (119 atoms): 457 to 807 s each on 16 vCPUs (AMD EPYC, Intel Xeon)."]}